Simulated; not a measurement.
{"formula": "Ba2NpSe2S2", "space_group": "I4/mmm", "property": "relaxed structure and formation energy", "method": {"name": "r²SCAN+rVV10", "program": "dft", "known_error": "On compounds of Pa to Cm in our tests, with or without rVV10, it missed over 50 measured formation enthalpies by 0.07 to 0.08 eV per atom and 147 volumes by 2.2% on average. Its competing phases and elements may have used any of our builds."}, "notes": ["A learned potential took the relaxation's first steps, and DFT finished it. No distortion of lower symmetry was looked for, except any that an order of spins or orbitals brings, so the crystal may be unstable against one.", "The values with spin–orbit coupling rest on a further run, with no atom moved and the spins started along c. All the others leave it out. With Pa to Cm we haven't tested the coupling's effect on the formation energy against measurement, and it can differ much between functionals and between programs.", "In our tests the cohesive energies of Th to Cm missed by up to 1 eV per atom.", "The formation energy is relative to bcc Ba, α-Np, trigonal Se and orthorhombic S₈.", "Our list of phases has no other structure of this formula, so none was compared.", "A partly filled 5f shell has several states in r²SCAN, and a calculation can end in one that is up to 0.1 eV per atom above the lowest, with another gap and another ranking of the magnetic orders.", "The moments on neptunium are the spins alone, without the orbital moment, which opposes the spin and is usually as large or larger. The real moments on neptunium, and their order, may be quite different, or they may vanish.", "Neptunium has no stable isotope, so this crystal is radioactive.", "With spin–orbit coupling a gap in r²SCAN+rVV10 is usually too narrow, so it needn't be nearer the real one than the gap without.", "r²SCAN+rVV10 can choose the wrong magnetic order, or give one to a crystal that really has none."], "caution": "Some of these results are doubtful; see the notes after them.", "values": {"formation_energy_eV_per_atom": -2.163, "energy_above_hull_meV_per_atom": 22, "cohesive_energy_eV_per_atom": 5.15, "band_gap_eV": 1.12, "gap_is_direct": false, "least_direct_gap_eV": 1.38, "density_g_per_cm3": 5.51, "volume_Å3_per_atom": 31.62, "magnetic_order": "antiferromagnetic", "kind_of_order_is_decided_in_this_method": false, "net_moment_μB_per_formula_unit": 0.0, "formation_energy_with_spin_orbit_eV_per_atom": -2.162, "band_gap_with_spin_orbit_eV": 0.97, "dimensions_of_bonding": 3, "is_polar": false, "nearest_neighbours_Å": {"Np–S": 2.59, "Np–Se": 2.79, "Ba–Se": 3.18}, "neighbours": {"Ba": "5 Se (1 at 3.18 and 4 at 3.70 Å) and 4 S at 3.45 Å", "Np": "4 S at 2.59 Å and 2 Se at 2.79 Å [NpS₄Se₂ octahedron]", "Se": "1 Np at 2.79 Å and 5 Ba (1 at 3.18 and 4 at 3.70 Å)", "S": "2 Np at 2.59 Å (180° apart) and 4 Ba at 3.45 Å"}, "lowest_mixture_of_other_formulas": [{"formula": "Ba4NpSe6", "space_group": "R-3c", "share_of_atoms": 0.524, "formation_energy_eV_per_atom": -2.209, "structure_is_by_analogy": true}, {"formula": "BaNpS3", "space_group": "Pnma", "share_of_atoms": 0.476, "formation_energy_eV_per_atom": -2.157, "structure_is_by_analogy": true}], "energy_above_that_mixture_meV_per_atom": 22}, "structure": {"cell": {"a": 5.179, "c": 16.5}, "sites": [["Ba", "4e", 0, 0, 0.3617], ["Np", "2a", 0, 0, 0], ["Se", "4e", 0, 0, 0.1692], ["S", "4c", 0, 0.5, 0]], "relaxed_in": "r²SCAN+rVV10", "before_relaxation": {"source": "a calculated one from the Alexandria database", "space_group": "I4/mmm", "cell": {"a": 5.181, "c": 16.645}, "sites": [["Ba", "4e", 0, 0, 0.3625], ["Np", "2a", 0, 0, 0], ["Se", "4e", 0, 0, 0.1682], ["S", "4c", 0, 0.5, 0]]}}, "notes_on_the_results": {"notes": ["The hull is built from a list of measured and predicted phases of these elements, in the same method. Most of those were relaxed by a learned potential and then loosely by DFT, which in a few left the potential's cell as it was. Where a further search of such a phase's structure and magnetic order ended lower and lowers the hull, that result counts.", "Through its 5 Se and 4 S, Ba shares faces with 5 Ba and 4 Np, edges with 4 Ba, and corners with 8 Ba and 1 Np. Through its 2 Se and 4 S, Np shares faces with 8 Ba, and corners with 2 Ba and 4 Np (Np–S–Np 180°).", "The magnetic order is undecided, since the states that were compared may fill their orbitals differently.", "Its gap is called direct or indirect in the zone of the magnetic cell, which is twice as large as the crystal's primitive cell and folds its bands. r²SCAN puts the filled 5f levels of neptunium too high and the empty ones too low, so the real gap may be much wider than r²SCAN's."]}, "run_times": {"relaxation_and_ground_state": ["The learned potential PET-OMat, first guess at the structure, which DFT may not use (7 atoms): 10 s on 4 vCPUs (AMD EPYC).", "r²SCAN+rVV10 single point, 8 runs (7 atoms): from 15 s (243 k-points, light settings) to 67 s (100 k-points, spin-polarised, light settings) on 4 vCPUs, summing to 6.3 min.", "r²SCAN+rVV10 single point, 5 runs (spin-polarised): from 12 s (7 atoms, 392 k-points) to 2.6 min (14 atoms, 108 k-points) on 16 vCPUs, summing to 6.2 min.", "r²SCAN+rVV10 relaxation, 4 runs (spin-polarised): from 59 s (7 atoms, 200 k-points, 8 steps) to 3.5 min (7 atoms, 392 k-points, 6 steps) on 16 vCPUs, summing to 8.5 min.", "r²SCAN+rVV10 single point with band energies, 4 runs (14 atoms, spin-polarised): from 25 s (16 k-points, bands at 12 k-points) to 3.1 min (108 k-points, bands at 28 k-points) on 16 vCPUs, summing to 6.1 min.", "r²SCAN+rVV10+SOC single point with band energies, 2 runs (14 atoms, 16 k-points): 3.3 min (bands at 12 k-points) and 22 min (with a search for the band edges over many further k-points) on 16 vCPUs (Intel Xeon).", "Together these used 13 vCPU-hours."]}}